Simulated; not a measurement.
{"formula": "RbHoSe2", "space_group": "R-3m", "property": "orbital make-up of the electronic states", "method": {"name": "r²SCAN+rVV10, with Löwdin's projections of the states", "program": "our DFT code", "known_error": "In our tests on 61 crystals, our DFT code and VASP agreed within 0.05 eV on a centre and 1 point on a share nine times in ten, but another choice of orbitals often changes a share by 10 to 60% of itself, and typically moves a centre by 0.1 eV, or by 0.3 for an early metal's d and 0.7 for a metal's p."}, "notes": ["Our DFT code projects the states on free atoms' orbitals, made orthogonal by Löwdin's method, and our own script averages over energy, so counts and shares are approximate.", "A shell's centre is the mean energy of the middle 80% of its filled states, over all its element's atoms, and its marks are the means around their 10% and 90% points. Its count includes its share of the bonds, so a formally empty shell has one too.", "Energies are from the valence-band top, and states are counted down to −17 eV. A shell may have gaps between its marks, so its centre is a mean and needn't be a level. Weight in a distant band can pull a mark far out, and the centre too.", "The shares of the highest filled and the lowest empty state are means over any states that are degenerate with them. Those within 0.3 eV can differ, since a flatter band nearby can outweigh that state.", "The rest of the states lies in shells that aren't named, such as most elements' outer s, or in no orbital, as between the atoms. Most metals' empty p shells aren't projected on, so their neighbours' counts and shares take in part of that weight.", "The d shell of Ho is wide enough to take in part of the neighbours' states, so its weight in the filled states can be too high.", "These states are calculated without spin–orbit coupling, which would split Rb 4p and Se 4p.", "The remaining notes are on the crystal's structure and ground state.", "Ho is calculated as trivalent, with its 4f electrons held in the core, so their moment and levels are left out. Its PAW file is pslibrary's, regenerated with an added f projector that was set by agreement with VASP.", "The gap in r²SCAN+rVV10 is usually too narrow, but the 4f levels that are left out, above all Pr's and Tb's, can really lie inside a wide gap, and make the real one narrower still."], "values": {"filled_shells": {"Rb 4p": {"electrons_per_atom": 6.0, "centre_eV": -10.56, "lower_mark_eV": -11.0, "upper_mark_eV": -10.4}, "Ho 5d": {"electrons_per_atom": 1.8, "centre_eV": null, "lower_mark_eV": null, "upper_mark_eV": -1.2}, "Se 4p": {"electrons_per_atom": 4.9, "centre_eV": -1.59, "lower_mark_eV": -2.8, "upper_mark_eV": -0.6}}, "shares_within_0.3_eV_of_the_valence_band_top_percent": {"Se 4p": 95, "Ho 5d": 3, "the rest": 2}, "shares_within_0.3_eV_of_the_conduction_band_bottom_percent": {"Ho 5d": 73, "Se 4p": 7, "the rest": 20}, "shares_of_the_highest_filled_state_percent": {"Se 4p": 99, "the rest": 1}, "shares_of_the_lowest_empty_state_percent": {"Ho 5d": 73, "Se 4p": 6, "the rest": 21}}, "structure": {"cell": {"a": 4.168, "c": 23.672}, "sites": [["Rb", "3a", 0, 0, 0], ["Ho", "3b", 0, 0, 0.5], ["Se", "6c", 0, 0, 0.2321]], "relaxed_in": "r²SCAN+rVV10", "starting_structure": "a measured one from the Crystallography Open Database"}, "ground_state": {"method": "r²SCAN+rVV10", "program": "our DFT code", "energy_above_hull_meV_per_atom": 0, "magnetic_order_without_4f_moments": "none"}, "notes_on_the_results": {"notes": ["Part of Ho 5d lies far down, among the s bands, which pull its lower mark down to −11.2 eV, and can pull its centre too, which comes out at −2.77 eV, so neither is given as a value.", "The highest energy at which Rb 4p holds most of the states is −10.10 eV, and the next band begins 6.65 eV above that."]}, "run_times": {"this_property": ["Our DFT code, r²SCAN+rVV10 single point with density of states (4 atoms, 7×7×7 k-mesh, 16×16×16 k-mesh for the density of states): 12 s on 16 vCPUs (AMD EPYC)."]}}